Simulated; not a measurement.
{"formula": "PdTe2Se2", "space_group": "C2/m", "property": "Bader charges", "method": {"name": "r²SCAN+rVV10, with Bader's analysis of the density", "program": "our DFT code", "known_error": "In our tests on over 100 crystals, our DFT code's and VASP's mean charges of an element differed by 0.01 e in the median, and by about 0.3 e at most, in perchlorates, where our DFT code's match a calculation with all the electrons."}, "notes": ["A Bader charge is not an oxidation state: in a salt it's usually smaller, and in an alloy it also counts how the atoms share the space.", "Our own script averages the atoms' charges, and gives any maximum of the density on a bond between two like atoms of a non-metal or metalloid to those atoms.", "Electrons between the atoms, as in an electride, count as an atom's unless the density has a maximum there.", "The values leave out spin–orbit coupling."], "structure": {"cell": {"a": 10.279, "b": 4.048, "c": 6.582, "beta": 96.79}, "sites": [["Pd", "2a", 0, 0, 0], ["Te", "4i", 0.3881, 0, 0.7686], ["Se", "4i", 0.145, 0, 0.7142]], "relaxed_in": "r²SCAN+rVV10", "starting_structure": "a calculated one from the Alexandria database"}, "values": {"mean_charges_e": {"Pd": -0.02, "Te": 0.37, "Se": -0.36}, "mean_basin_volumes_Å3": {"Pd": 18.0, "Te": 29.5, "Se": 29.4}}, "ground_state": {"method": "r²SCAN+rVV10", "program": "our DFT code", "energy_above_hull_meV_per_atom": 76, "magnetic_order": "none"}, "run_times": {"this_property": ["Our DFT code, r²SCAN+rVV10 single point with Bader charges (5 atoms, 750 k-points): 14 s on 16 vCPUs (Intel Xeon)."]}}